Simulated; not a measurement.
{"subject": "Segregation of Cl in place of Mo to the coincidence interface of tetragonal MoSi2(110) with Ti(0001)", "series": ["Guests in place of Mo at the coincidence interface of tetragonal MoSi2(110) with Ti(0001), in which the guest changes", "Cl in place of Mo at the interfaces of MoSi2 (C11b), in which the other material or the faces that meet changes"], "method": "Plane-wave PAW r²SCAN, at a cutoff of 450 eV, with no spin–orbit coupling, zero-point energy or entropy. The periodic cell has 108 sites and one guest for every 0.71 nm² of the interface, 9.0 Å from its images. Its size is fixed, and its second interface, whose atoms are held, is 13.5 Å away across the MoSi2. The learned potential PET-MAD proposed forms at the interface from 36 starts. r²SCAN relaxed 3 of those forms, mostly the likeliest to be lowest. The perfect crystal, in a cell of 81 sites, was searched likewise. Throughout, the perfect crystal included, the guest replaces one Mo atom. It may prefer another sort of site, which isn't compared here. A guest beside a vacancy wasn't tried, and a large one may lie lower there. Nor was it tried on the sites of the Ti or inside that, where it may lie lower. Relaxations ran to 0.015 eV/Å, looser than the program's default, on 6 k-points with a Gaussian smearing of 0.25 eV. Each energy is a single point on 35 k-points, at a smearing of 0.15 eV, with a search for lower electronic states, extrapolated to no smearing. In those the program solves a few k-points and interpolates to the rest, which isn't its default, and the search's trials take a coarser mesh. The other cells' meshes are about as dense. The other methods are such single points on r²SCAN's lowest structures, scaled to their own volume of MoSi2: PBEsol (390 eV, lengths × 0.9978) and RPBE (390 eV, lengths × 1.0101). Neighbours are an element's atoms up to 1.25 times as far as its nearest. A Bader charge is left out where the program warned that the basins are ill-defined. A segregation energy is a form's energy less that of the guest's lowest form in the perfect crystal, so a negative one means that the interface binds it. The perfect crystal's lowest form was also relaxed in r²SCAN in a cell of 432 sites. That changes its lowest energy by -0.06 eV in r²SCAN, -0.04 eV in PBEsol and -0.05 eV in RPBE, and the segregation energies count from there. Whether the guest would dissolve or precipitate isn't tested.", "known_errors": "In our tests on 6 cases at interfaces, twice the area moved the lowest segregation energy by 0.04 eV on average (8% of the mean size, and at most 0.11 eV), and the change in the work of separation by 0.07 eV on average (8% of the mean size, and at most 0.18 eV). Harder searches on other potentials found a form over 0.05 eV lower, in the bulk or at the interface, in none of 20 random cases, and on the faces in 4 of 20. None of those tests had a compound wire or SiO2. In MoSi2 and WSi2 a defect's energy can converge slowly with the cell's size. So a weak binding's sign may differ at a lower coverage. ", "lab_check": "Too few measurements could be compared to pass or fail our segregation energies at interfaces. Against the only one, a loosely measured enthalpy at Al's interface with Al₂O₃, r²SCAN bound the guest too weakly, by 57% of the measured size.", "clean_interface": {"method": "r²SCAN", "surface_cells_of_wire_and_partner": [4, 9], "angle_between_their_shortest_lattice_vectors_deg": 0.1, "wire_strain_percent": 0, "partner_principal_strains_percent": [2.8, 2.5], "wire_thickness_A": 13.5, "partner_thickness_A": 9.2, "wire_atoms_in_a_full_layer": 12, "wire_atoms_added_at_the_interface": 0, "wires_outer_layers": [{"atoms": 12, "spacing_from_the_partners_first_layer_A": 2.31}], "pairs_across_the_interface": {"Mo-Ti": {"shortest_A": 2.55, "within_3.77_A": {"pairs_per_nm2": 26.8, "mean_A": 3.3}}, "Si-Ti": {"shortest_A": 2.43, "within_3.25_A": {"pairs_per_nm2": 24.0, "mean_A": 2.73}}}, "work_of_separation_J_m2": 3.98, "work_of_parting_one_layer_within_the_wire_J_m2": 3.75, "found_by": "learned potentials' searches over translations and the number of the wire's formula units, with the lowest forms relaxed in r²SCAN. The orientation and termination were chosen, and the interface was kept sharp."}, "in_the_perfect_crystal": [{"form": "in place of Mo", "r²SCAN": {"site_without_the_guest": {"neighbours": "10 Si at a mean 2.60 Å and 4 Mo at a mean 3.20 Å", "Voronoi_volume_A3": 13.3}, "guest_off_that_site_A": 0.9, "guest_to_neighbours_A": {"Si": [2.08, 2.46, 2.46, 2.46, 2.46]}, "guest_Voronoi_volume_A3": 14.3, "largest_move_of_the_host_A": 0.36, "guest_Bader_charge_e": -1.06}}], "at_the_interface": [{"form": "in place of Mo, 1.5 Å from the plane (the roomiest site)", "such_places_per_nm2": 1.41, "r²SCAN": {"site_without_the_guest": {"neighbours": "1 Ti at a mean 2.55 Å, 8 Si at a mean 2.65 Å and 2 Mo at a mean 3.22 Å", "Voronoi_volume_A3": 14.7}, "guest_off_that_site_A": 0.83, "guest_to_neighbours_A": {"Si": [2.44, 2.5, 2.75, 2.8, 2.94], "Ti": [2.5], "Mo": [2.57]}, "guest_Voronoi_volume_A3": 16.3, "largest_move_of_the_host_A": 0.59, "segregation_energy_eV": -4.53}}, {"form": "off its site, 0.6 Å from the plane, towards the Ti, with one Mo site left empty 2.0 Å away", "such_places_per_nm2": 2.82, "r²SCAN": {"site_without_the_guest": {"neighbours": "8 Si at a mean 2.59 Å, 4 Ti at a mean 3.13 Å and 2 Mo at a mean 3.19 Å", "Voronoi_volume_A3": 14.0}, "guest_off_that_site_A": 1.96, "guest_to_neighbours_A": {"Ti": [2.24, 2.25, 2.35, 2.65], "Si": [2.78, 2.93, 2.96]}, "guest_Voronoi_volume_A3": 16.6, "largest_move_of_the_host_A": 0.5, "segregation_energy_eV": -3.85}}, {"form": "in place of Mo, 0.2 Å from the plane", "such_places_per_nm2": 1.41, "r²SCAN": {"site_without_the_guest": {"neighbours": "8 Si at a mean 2.58 Å, 4 Ti at a mean 3.15 Å and 2 Mo at a mean 3.13 Å", "Voronoi_volume_A3": 14.0}, "guest_off_that_site_A": 1.12, "guest_to_neighbours_A": {"Ti": [2.27, 2.27, 2.58], "Si": [2.63, 2.79, 2.79, 2.99, 2.99, 3.23]}, "guest_Voronoi_volume_A3": 15.6, "largest_move_of_the_host_A": 0.28, "segregation_energy_eV": -3.47}}], "lowest_form": {"segregation_energy_eV": {"r²SCAN": -4.53, "PBEsol": -4.13, "RPBE": -3.98}, "agreement": "The methods agree on the sign. In r²SCAN, PBEsol and RPBE the interface binds the guest. They span 0.55 eV, or 12% of the largest."}, "cohesion": {"method": "The cell is parted between its two materials by 13 Å of vacuum, with a dipole correction, and relaxed. The change in the work of separation is the guest's energy on the faces less that in its lowest form at the interface (Rice and Wang's measure), so a positive one strengthens it and a negative one embrittles it. This is ideal brittle parting, with no plasticity, and it matters only as far as the guest gathers there. r²SCAN relaxed 3 of the potential's forms on the faces. The two materials stay joined at the cell's second interface.", "lab_check": "This sort missed its lab check, of the sign of a guest's effect on adhesion. With the guest in the lowest form that counted on either face, r²SCAN (in some cases r²SCAN+rVV10) had the right sign in 12 of 13 cases where it lowers a measured adhesion, and in 6 of 11 where it raises one (3 of 11 before we found values on oxides' faces unsound, and stopped counting them). With the guest kept on the wire's face those were 9 of 13 and 9 of 11. Most of the measurements are loose, and a bare face can be far more reactive than a real one.", "doubts": ["Some of these results are doubtful; see the notes after them."], "with_the_guest_on_the_face_of_the_wire": {"form": "1.9 Å beyond the outermost plane of the face of MoSi2, with one Mo site left empty 3.3 Å away", "r²SCAN": {"site_without_the_guest": {"neighbours": "8 Si at a mean 2.59 Å and 2 Mo at a mean 3.15 Å"}, "guest_off_that_site_A": 3.29, "guest_to_neighbours_A": {"Si": [2.42, 2.45], "Mo": [2.77]}, "largest_move_of_the_host_A": 0.26, "guest_Bader_charge_e": -0.68, "change_in_work_function_eV": 0.24, "segregation_energy_eV": -6.8}, "change_in_work_of_separation_eV_per_guest": {"r²SCAN": -2.27, "PBEsol": -2.16, "RPBE": -2.45}, "at_this_coverage": {"r²SCAN": {"J_m2": -0.51, "percent_of_the_clean_work": -12.9}}, "agreement": "The methods agree on the sign. In r²SCAN, PBEsol and RPBE it lowers the work of this parting, which may not be the easiest. They span 0.29 eV, or 12% of the largest."}, "with_the_guest_on_the_face_of_the_other_material": "No form there counted, so there's no value, though that parting may be the easier one.", "notes_on_the_results": {"doubts": ["In r²SCAN, PBEsol and RPBE, on the faces, the cell without the guest is magnetic, and the guest can change its moments.", "The clean MoSi2 parts more easily within itself, so this isn't where the joint would break, and its own atoms may also gain by staying on the other face."]}}, "structure": {"about": "The lowest form at the interface, relaxed in r²SCAN, in Å, from the guest outwards. The interface is normal to z.", "cell": [[9.035, 0.0, 0.0], [4.496, 7.837, 0.0], [-0.394, -0.228, 22.774]], "atoms": "Cl 0.00 0.00 0.00; Si 0.10 2.27 0.90; Ti 0.08 -0.68 2.40; Si 1.30 -0.14 -2.14; Mo -1.02 1.20 -2.03; Si -1.00 -1.45 -2.11; Si -2.52 0.79 0.93; Si 2.67 0.83 0.90; Si 2.42 -2.14 0.59; Si -2.47 -2.16 0.78; Si 1.23 2.51 -1.90; Si 0.18 -3.36 0.54; Mo 1.24 -2.71 -1.93; Ti -1.40 1.90 2.90; Si -3.26 -0.09 -1.88; Mo -2.15 3.15 0.25; Ti 1.55 1.90 2.95; Mo 2.34 3.20 0.31; Ti -2.87 -0.73 2.89; Mo 3.46 1.19 -1.98; Ti 3.02 -0.77 2.78; Si 3.49 -1.38 -1.88; Mo 0.12 -0.76 -4.25; Si -1.05 3.79 -2.00; Ti -1.34 -3.25 2.73; Mo -4.44 -0.70 0.32; Ti 1.58 -3.27 2.81; Si 0.09 1.87 -4.21; Mo -3.23 -2.68 -1.96; Si -2.14 0.57 -4.21; Si 2.39 0.58 -4.28; Si 4.62 1.98 0.01; Ti 0.00 0.86 4.99; Si -2.17 -2.06 -4.25; Si 2.37 -2.05 -4.21; Ti 1.46 -1.51 4.92; Ti -1.29 -1.59 4.96; Si 0.12 -3.35 -4.21; Si 3.48 3.83 -1.89; Si -4.48 -3.32 0.01; Ti 4.60 1.93 2.54; Mo -2.17 3.19 -4.21; Mo 2.35 3.18 -4.21; Ti -3.00 1.12 5.00; Ti 3.24 1.02 4.95; Ti -4.40 -3.26 2.51; Mo -4.40 -0.74 -4.21; Ti -1.31 3.70 4.96; Ti 1.52 3.80 4.94; Si 4.59 1.86 -4.20; Si 1.24 -0.09 -6.49; Si 5.79 2.51 -2.01; Mo -1.03 1.22 -6.47; Si -1.00 -1.38 -6.48; Ti -4.47 -1.69 4.95; Si -4.38 -3.34 -4.19; Si 1.24 2.53 -6.49; Mo 1.24 -2.70 -6.47; Si -3.30 -0.08 -6.49; Ti 0.05 -0.75 7.30; Mo 3.49 1.22 -6.49; Si 3.51 -1.38 -6.49; Ti 1.57 1.92 7.10; Si -1.05 3.83 -6.46; Ti 4.55 3.53 4.94; Ti -1.42 1.97 7.28; Mo -3.28 -2.70 -6.46; Ti -2.88 -0.73 7.22; Ti 3.09 -0.76 7.16; Ti -1.39 -3.29 7.27; Ti 1.66 -3.36 7.23; Si 3.47 3.82 -6.49; Mo 0.13 -0.72 -8.70; Ti 4.64 1.92 7.21; Si 0.10 1.88 -8.75; Si 5.74 2.53 -6.47; Si -2.16 0.58 -8.75; Si 2.37 0.58 -8.83; Ti -4.47 -3.36 7.27; Si -2.18 -2.06 -8.67; Si 2.37 -2.04 -8.75; Si 0.11 -3.35 -8.75; Mo -2.19 3.17 -8.69; Ti 0.15 1.03 9.47; Mo 2.35 3.18 -8.75; Ti 1.65 -1.56 9.47; Ti 3.10 1.01 9.18; Mo -4.41 -0.73 -8.75; Ti -1.43 -1.62 9.64; Ti -2.97 1.02 9.48; Si 4.60 1.87 -8.83; Ti 1.58 3.57 9.42; Si -4.38 -3.33 -8.67; Ti -1.43 3.62 9.65; Ti -4.47 -1.59 9.42; Si -1.04 -1.39 -10.70; Mo -1.03 1.22 -10.93; Ti 4.59 3.57 9.48; Si 1.17 -0.11 -11.10; Mo 1.23 -2.69 -10.93; Si -1.02 3.85 -10.70; Si 1.17 2.60 -11.12; Si -3.26 -0.13 -11.12; Mo 3.48 1.23 -11.04; Mo -3.28 -2.69 -10.91; Si 3.52 -1.46 -11.12; Si 3.45 3.90 -11.12; Si 5.80 2.57 -11.10"}, "run_times": ["relaxations with the learned potential PET-MAD, which propose the guest's sites, 3 runs (81 to 108 atoms): 62 to 242 s each on 16 vCPUs (AMD EPYC, Intel Xeon).", "r²SCAN relaxation, 10 runs (81 to 108 atoms): 65 to 899 s each on 8 vCPUs (AMD EPYC, Intel Xeon).", "r²SCAN single point, with a search for lower electronic states, in the DFT code, 8 runs (81 to 108 atoms): 213 to 1,431 s each on 8 vCPUs (AMD EPYC, Intel Xeon).", "PBEsol stresses of the perfect crystal, for its lattice, in the DFT code (3 atoms): 20 s on 16 vCPUs (AMD EPYC).", "PBEsol single point, with a search for lower electronic states, in the DFT code, 6 runs (81 to 108 atoms): 126 to 1,229 s each on 8 vCPUs (AMD EPYC, Intel Xeon).", "RPBE stresses of the perfect crystal, for its lattice, in the DFT code (3 atoms): 19 s on 16 vCPUs (AMD EPYC).", "RPBE single point, with a search for lower electronic states, in the DFT code, 6 runs (81 to 108 atoms): 143 to 506 s each on 8 vCPUs (AMD EPYC, Intel Xeon).", "r²SCAN relaxation, in which at least one calculation stopped for want of memory, 5 runs: 247 to 961 s each on 8 vCPUs (AMD EPYC, Intel Xeon).", "r²SCAN relaxation (108 atoms): 30 s on one H200.", "r²SCAN relaxation, 3 runs (108 atoms): 1,364 to 3,673 s each on 16 vCPUs (Intel Xeon).", "r²SCAN relaxation, 2 runs (108 to 432 atoms): 18 to 42 s each on one H100.", "r²SCAN single point, with a search for lower electronic states, in the DFT code (108 atoms): 89 s on one H200.", "r²SCAN single point, with a search for lower electronic states, in the DFT code, 4 runs (108 to 432 atoms): 69 to 132 s each on one H100.", "PBEsol single point, with a search for lower electronic states, in the DFT code, 3 runs (108 to 432 atoms): 23 to 43 s each on one H100.", "PBEsol single point, with a search for lower electronic states, in the DFT code (108 atoms): 1,195 s on 16 vCPUs (Intel Xeon).", "RPBE single point, with a search for lower electronic states, in the DFT code, 3 runs (108 to 432 atoms): 29 to 50 s each on one H100.", "RPBE single point, with a search for lower electronic states, in the DFT code (108 atoms): 1,004 s on 16 vCPUs (AMD EPYC).", "rev-vdW-DF2 stresses of the perfect crystal, for its lattice, in the DFT code (3 atoms): 36 s on 16 vCPUs (Intel Xeon).", "rev-vdW-DF2 single point, with a search for lower electronic states, in the DFT code, 2 runs (81 atoms): 119 to 146 s each on 8 vCPUs (AMD EPYC).", "rev-vdW-DF2 single point, with a search for lower electronic states, in the DFT code, 2 runs (432 atoms): 34 to 37 s each on one H100."]}